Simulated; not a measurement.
{"film": "amorphous In–Ga–Zn oxide (In:Ga:Zn = 2:1:3)", "defect": "one H in an oxygen vacancy", "method": "Plane-wave PAW DFT in VASP 6.6.1, with the potentials In_d, Ga_d_GW, Zn, O and H, at 450 eV, in a periodic amorphous cell of about 72 metal atoms, made self-consistent at the one k-point (¼, ¼, ¼). Each run begins with a rough one in PBEsol, which in a charged cell gives a BRMIX warning, as it starts from neutral atoms. Every run is a single point at a structure that r²SCAN relaxed in our DFT code, in a cell that a learned potential had quenched. A defect's structure is a minimum from a search about one site. It needn't be the lowest there, nor its charge the stable one. The cell has one defect for about 100 O, and a uniform background cancels any charge. Its O are matched to the perfect film's by the least movement, which also names any vacant site, and a distance from the defect is from the nearest of that site and its H. r²SCAN and LAK are meta-GGAs, and HSE06 is a screened hybrid. A shift is a core electron's binding energy, as XPS sees it, less its element's mean in the perfect cell. An initial-state shift has no hole, and is that of the depth of r²SCAN's 1s level, for the metals too. A shift with the hole comes from the cost in total energy of taking an electron from one atom's O 1s, In 3d, Ga 2p or Zn 2p shell and out of the cell, while the valence electrons relax, without spin, and the atoms and the other core electrons are held. That cost less the 1s level's depth is set against its mean over eight O, or two atoms of that metal, drawn at random from the perfect cell, and the difference is added to the initial-state shift. A defect's cell is aligned with the perfect one on the levels of the half of the atoms that lie furthest from the defect. The atoms described are any hydroxyl's O, the nearest metal to any H on metal and, where electrons are trapped, the nearby metal or pair of metals whose spheres gain most s electrons in r²SCAN. Beside an H, those must also match the metals that hold the electrons in our DFT code. If that leaves no O or no metal, the most changed one is added, which is that within 4 Å whose 1s level the defect moves most, up or down. In, Ga and Zn count as bonded to O within 2.65, 2.35 and 2.5 Å, and to H within 2.45, 2.2 and 2.25, and H to O within 1.3.", "film's_making": "The film is modelled by 7 cubic, periodic and stoichiometric cells of 162 atoms, with no surface and no hydrogen of their own. A learned potential cooled each from a melt, at 10 K/ps from 1,900 to 700 K, at no pressure. 3 more of this film's cells were dropped for beginning to crystallise. r²SCAN relaxed the cells to zero pressure, though a cube keeps a shear stress of about 1 GPa, and aged them: it put a vacancy (neutral, and +2) or a proton at each O, or a hydride beside each metal atom, relaxed, undid that and relaxed again, and kept any form that was over 0.04 eV lower with no O–O or metal–metal bond. A wider search can still find lower ones. A sputtered or ALD film isn't made so, and its structure may differ.", "known_errors": "An initial-state shift can have the wrong sign beside a defect: in our first 450 or so defects, r²SCAN's hole added 0.4 to 1.0 eV at a hydroxyl, and took 0.3 to 1.0 eV from a metal with trapped electrons, 0.2 ± 0.1 from a hydride's metal and 0.1 ± 0.2 from an O beside a vacancy. Beside a charged defect that was alone, with no free carriers, the shifts would be roughly 0.2 eV higher for each positive charge and lower for each negative one, which can be 100% of them, and that isn't added. The few drawn atoms leave the zero of the shifts with a hole unsure by about 0.04 eV, or 8% of a shift of 0.5 eV. In five defects' cells, a cutoff of 600 eV or four k-points moved r²SCAN's shifts by at most 0.01 eV, or 2% of their mean size. Between gases, such shifts were within about 5% of those of PySCF with all electrons, though each metal had only two or three gases. No larger cell was tried, and no second code has repeated a film.", "lab_check": "Against hydroxyls' measured O 1s shifts in eight crystalline hydroxides and oxyhydroxides, r²SCAN's were 14% (0.16 eV) off on average, mostly too small, which passes our bar of 25%. LAK's and HSE06's were 12% off. In amorphous InGaZnO₄, ZnGa₂O₄ and ZnAl₂O₄, seven separations of O 1s from a metal's line, less the same in that metal's own oxide, were 92% (0.23 eV) off in r²SCAN, which misses that bar, though the sources themselves scatter by 0.1 to 0.3 eV. The shifts of metal–metal bonds in GaSe and InSe had the right sign and were 33% too small, but are too few for a test. No shift at a vacancy or a hydride was checked.", "series": "XPS shifts: single H atoms in oxygen vacancies in amorphous In–Ga–Zn oxide (In:Ga:Zn = 2:1:3)", "cell": {"name": "cell 5, site 106", "atoms_with_no_defect": "In24 Ga12 Zn36 O90", "side_Å": 12.71, "film's_density_g/cm³": 6.06}, "charge": "−1", "hydrogen_is": "H on metal", "metals_about_the_vacant_site_in_the_perfect_film": "In2GaZn", "atoms_within_4_Å_of_the_defect_or_described_below,_by_their_numbers_in_this_cell,_xyz_in_Å": "the vacant site: -0.14 0.09 -0.07; H 161: 0.00 0.00 0.00; In 18: 0.26 -1.86 0.13; In 22: 0.73 2.01 0.53; Zn 44: -2.43 -0.11 0.98; O 97: 1.60 0.82 2.10; O 85: 2.38 -1.41 -0.39; O 144: -0.07 2.60 -1.37; O 146: -1.73 -2.01 1.08; O 115: -1.82 -0.10 -2.48; O 112: -2.93 1.24 -0.17; O 133: -1.18 0.20 2.77; Ga 26: -0.82 1.41 -2.70; O 106: 1.12 -1.83 2.16; Zn 42: 1.81 -0.98 -2.28; Zn 48: 2.69 -0.76 1.38; Ga 32: 0.54 -0.28 3.09; O 131: 0.30 -2.32 -2.20; O 156: 0.98 0.64 -3.04; O 122: 2.48 1.88 -0.84; O 155: -0.89 3.03 1.44; Zn 47: -2.47 3.05 0.20; Zn 43: -3.63 0.46 -1.80; O 145: -0.06 -3.93 0.11; Zn 45: -1.53 2.17 3.05; In 10: -1.54 3.52 -4.22", "about_this_form": ["Its H is bonded as at charge +1, and metals nearby trap the two further electrons. Except in Ga-rich films with no In, such forms nearly always lie over their site's form at +1 in HSE06, even with the Fermi level at the conduction edge."], "atoms": [{"line": "O 1s of atom 112", "is": "the most changed O within 4 Å", "neighbours_(and_how_many_O_each_metal_has)": "Zn at 1.85 Å (4 O), Zn at 1.91 Å (4 O), Zn at 1.94 Å (4 O)", "from_the_defect_Å": 3.01, "in_the_perfect_film": "Zn at 1.94 Å (5 O), Zn at 1.95 Å (4 O), Zn at 1.98 Å (4 O), Ga at 2.24 Å (5 O)", "moved_from_there_Å": 0.45, "initial-state_shift_in_r²SCAN_eV": -0.59, "of_which_the_change_from_the_perfect_film_eV": -0.46, "shift_with_the_hole_eV": {"r²SCAN": -0.61, "LAK": -0.63, "HSE06": -0.69}}, {"line": "In 3d of atom 18", "is": "the nearest metal to an H on metal", "neighbours": "O at 2.09, 2.21, 2.21, 2.23 and 2.37 Å; H at 1.88 Å; nearest metal Zn at 2.95 Å", "from_the_defect_Å": 1.88, "in_the_perfect_film": "O at 2.09, 2.14, 2.18, 2.19, 2.20 and 2.39 Å; nearest metal Zn at 2.95 Å", "moved_from_there_Å": 0.15, "initial-state_shift_in_r²SCAN_eV": 0.24, "of_which_the_change_from_the_perfect_film_eV": 0.29, "shift_with_the_hole_eV": {"r²SCAN": 0.05, "LAK": 0.05, "HSE06": 0.06}}, {"line": "Ga 2p of atom 26", "is": "a metal with a share of the trapped electrons", "neighbours": "O at 1.83, 1.94 and 1.98 Å; nearest metal In at 2.70 Å", "from_the_defect_Å": 3.02, "in_the_perfect_film": "O at 1.81, 1.87, 1.88, 2.09 and 2.24 Å; nearest metal Zn at 2.95 Å", "moved_from_there_Å": 1.17, "s_electrons_gained_in_r²SCAN": 0.11, "initial-state_shift_in_r²SCAN_eV": 0.18, "of_which_the_change_from_the_perfect_film_eV": 0.14, "shift_with_the_hole_eV": {"r²SCAN": -0.39, "LAK": -0.43, "HSE06": -0.43}}, {"line": "In 3d of atom 10", "is": "a metal with a share of the trapped electrons", "neighbours": "O at 2.16, 2.20, 2.25 and 2.29 Å; nearest metal Ga at 2.70 Å", "from_the_defect_Å": 5.56, "in_the_perfect_film": "O at 2.04, 2.10, 2.10 and 2.12 Å; nearest metal Zn at 2.99 Å", "moved_from_there_Å": 0.52, "s_electrons_gained_in_r²SCAN": 0.08, "initial-state_shift_in_r²SCAN_eV": 0.17, "of_which_the_change_from_the_perfect_film_eV": -0.57, "shift_with_the_hole_eV": {"r²SCAN": -0.35, "LAK": -0.35, "HSE06": -0.4}}], "other_atoms_within_4_Å": {"columns": "the atom (and its neighbours), its distance from the defect in Å, its initial-state shift in r²SCAN, and the change in that from the perfect film, in eV", "rows": ["In 22 (5 O and 1 H, was 6 O) 2.19 0.01 0.24", "Zn 44 (4 O, was 5 O) 2.53 0.34 0.20", "O 97 (InGaZn2) 2.76 0.18 0.07", "O 85 (In2Zn2) 2.79 0.14 -0.01", "O 144 (In3Ga) 2.83 -0.13 -0.07", "O 146 (InGaZn2) 2.86 0.07 0.16", "O 115 (InGaZn) 2.95 -0.28 -0.14", "O 133 (GaZn3) 3.02 0.17 0.04", "O 106 (InGaZn2) 3.05 0.18 0.01", "Zn 42 (4 O) 3.07 0.45 0.15", "Zn 48 (4 O) 3.12 0.48 0.02", "Ga 32 (4 O) 3.15 0.26 0.06", "O 131 (In3Zn) 3.21 0.44 0.07", "O 156 (InGaZn2) 3.22 0.36 0.12", "O 122 (In3Zn) 3.22 -0.06 0.08", "O 155 (In2Zn2) 3.39 -0.47 -0.06", "Zn 47 (4 O) 3.78 -0.65 -0.34", "Zn 43 (4 O) 3.92 -0.49 -0.10", "O 145 (In2Ga, was In3Ga) 3.93 -0.18 -0.05", "Zn 45 (4 O) 3.99 -0.17 0.03"]}, "initial-state_shifts_in_r²SCAN_of_the_cell's_89_O": {"mean_change_from_the_perfect_film_of_the_13_within_4_Å_eV": -0.02, "greatest_eV": {"here": 0.63, "at_the_same_sites_in_the_perfect_film": 0.69}, "number_over_+0.8_eV": {"here": 0, "at_the_same_sites_in_the_perfect_film": 0}}, "rough_addition_to_the_shifts_beside_the_defect_if_it_were_alone,_with_no_background_or_free_carriers,_as_a_point_charge_in_the_film's_calculated_static_permittivity_eV": -0.19, "mean_seconds_for_one_hole_on_16_vCPUs,_with_the_last_two_starting_from_r²SCAN's_orbitals": {"the start in PBEsol": 222, "r²SCAN": 372, "LAK": 428, "HSE06": 2129}, "run_times": ["r²SCAN ground state, with core levels and field gradients, in VASP, 2 runs (162 atoms): 564 to 600 s each on 16 vCPUs (AMD EPYC).", "single points with a core hole in r²SCAN, then LAK, then HSE06, in VASP, 4 runs (162 atoms): 2,838 to 3,376 s each on 16 vCPUs (AMD EPYC, Intel Xeon).", "LAK ground state, with core levels and field gradients, in VASP (162 atoms): 450 s on 16 vCPUs (AMD EPYC).", "HSE06 ground state, with core levels and field gradients, in VASP (162 atoms): 3,623 s on 16 vCPUs (AMD EPYC)."]}